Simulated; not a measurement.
{"material": "amorphous As₅₀Sb₁₀Sn₁₀Te₃₀", "nominal_atomic_percent": {"As": 50.0, "Sb": 10.0, "Sn": 10.0, "Te": 30.0}, "how_its_cells_were_made": "A learned potential (a NEP) cooled 6 melts of about 100 atoms (starting temperature 1200 K) at 0.7 K/ps, under 0.3 GPa, and another, PET-MAD, annealed them. VASP, in r²SCAN+rVV10 without spin, then relaxed each glass's atoms and volume at 0 K. The melts were cooled under a load, which was chosen to bring six trial glasses near their measured densities. So fast a quench leaves more disorder than a real glass has, and the composition may really crystallise or unmix.", "cell": "Number 1 of 6. One cell's values scatter about the glass's.", "atoms_in_the_cell": {"As": 50, "Sb": 10, "Sn": 10, "Te": 30}, "structure": {"method": "A learned potential's quench, last relaxed in r²SCAN+rVV10 by our DFT code.", "cubic_cell_side_angstrom": 14.345, "positions_angstrom": {"As": [[12.57, 8.57, 4.51], [11.67, 4.55, 4.29], [4.03, 6.45, 0.03], [11.15, 10.77, 6.21], [12.82, 5.48, 8.48], [7.75, 7.64, 9.45], [8.23, 11.57, 0.53], [3.2, 8.32, 13.0], [7.83, 8.67, 7.13], [7.67, 2.97, 10.88], [0.05, 1.77, 4.02], [3.17, 2.3, 1.78], [7.09, 1.59, 5.53], [4.88, 8.8, 4.08], [5.33, 3.21, 4.8], [1.46, 4.12, 6.79], [11.78, 12.91, 7.3], [6.85, 13.73, 12.86], [3.37, 1.78, 4.23], [8.94, 9.33, 10.78], [2.98, 9.12, 2.46], [9.18, 10.66, 7.73], [0.89, 1.36, 1.71], [5.58, 6.34, 6.67], [8.57, 13.52, 11.1], [7.86, 4.9, 12.51], [4.03, 5.59, 3.36], [3.63, 7.04, 5.35], [2.77, 4.55, 13.35], [8.13, 12.22, 6.1], [5.29, 7.7, 11.78], [9.48, 9.56, 1.28], [6.04, 6.99, 2.85], [9.5, 14.03, 7.18], [14.11, 5.96, 6.43], [9.51, 5.9, 9.33], [11.35, 7.43, 8.67], [10.15, 7.98, 12.47], [12.42, 2.71, 2.86], [9.93, 13.32, 0.77], [8.25, 0.64, 0.14], [9.5, 1.42, 11.57], [10.18, 7.87, 4.15], [8.55, 9.63, 3.58], [10.08, 5.63, 11.7], [13.93, 12.87, 10.61], [2.43, 6.76, 1.85], [9.3, 6.92, 6.19], [9.75, 11.71, 4.3], [1.67, 3.63, 4.27]], "Sb": [[14.2, 8.54, 7.17], [1.44, 13.05, 1.51], [4.79, 13.66, 6.3], [4.93, 3.85, 7.4], [13.48, 14.09, 13.05], [7.35, 5.59, 4.78], [13.6, 6.26, 3.56], [6.43, 0.49, 2.16], [8.89, 3.74, 0.36], [6.78, 9.87, 12.31]], "Sn": [[3.71, 0.94, 10.08], [1.44, 5.49, 9.77], [13.55, 3.12, 10.97], [1.86, 11.96, 8.66], [5.91, 11.46, 9.44], [11.26, 3.52, 7.18], [0.51, 12.35, 5.34], [12.23, 10.18, 2.12], [13.9, 3.87, 0.78], [9.96, 5.66, 2.48]], "Te": [[4.29, 10.95, 7.09], [13.98, 2.38, 7.53], [1.22, 9.49, 4.99], [12.04, 2.41, 13.45], [4.14, 10.16, 0.32], [2.98, 12.53, 3.78], [5.76, 1.77, 12.31], [10.53, 12.5, 12.66], [6.42, 3.61, 1.61], [6.32, 14.32, 8.69], [11.88, 11.54, 9.6], [0.77, 11.35, 12.47], [4.08, 0.16, 0.47], [13.61, 9.5, 14.02], [0.57, 5.77, 12.55], [10.84, 0.72, 5.14], [12.19, 6.49, 0.87], [6.67, 11.94, 2.61], [7.57, 8.01, 14.32], [7.83, 3.37, 7.35], [3.6, 12.4, 11.0], [1.33, 1.34, 12.17], [2.32, 0.28, 7.3], [11.28, 1.54, 9.62], [3.96, 4.45, 10.99], [13.18, 12.8, 2.86], [4.5, 8.19, 9.31], [1.73, 8.53, 9.57], [8.85, 2.1, 3.63], [12.44, 8.13, 11.01]]}}, "density": {"method": "The volume that VASP's r²SCAN+rVV10 gave after the learned potential's quench.", "known_error": "It was about 4% under the measured density in 32 chalcogenide glasses and films.", "g_per_cm3": 5.61}, "thermal_conductivity": {"method": "Calculated by the harmonic theory of Allen and Feldman, in r²SCAN+rVV10 without spin, by our plane-wave PAW DFT code. That relaxed the cell's atoms again at its volume, to 0.003 eV/Å, and found its force constants by perturbation theory, at 300 eV and Γ. They were interpolated to 4×4×4 wavevectors. The long-ranged forces of the Born charges are left out in this cell, where the filled and empty levels at that k-point, which may be a defect's, lie within 0.5 eV, and the levels there are smeared by 0.05 eV. A mode's diffusivity sums its couplings to the others by the heat flux, and we gave that sum's delta function a Gaussian's standard deviation of 0.35 meV, which is four spacings of the lower half of the modes. The modes have Bose–Einstein statistics, and the structure is frozen at every temperature. Anharmonicity, the long free paths of sound waves, any electrons' heat and a film's interfaces are left out.", "known_error": "It usually reads low, and it failed its check on changes. For about 35 chalcogenide glasses and films at room temperature, it gave a median of about 0.75 of the measured value, and 0.6 to 1.15 for eight in ten. Most bulk selenides read about 0.7, as did Ge₂Sb₂Te₅, the best-measured film, while one laboratory's films and two Te-rich glasses mostly read high. It followed the changes among bulk Ge–Ga–Se glasses, but among like tellurides it did worse than assuming none. Other temperatures are unchecked, and many such glasses soften or crystallise below 600 K.", "at_300_k_w_per_m_k": 0.156, "along_x_y_and_z_at_300_k_w_per_m_k": [0.149, 0.139, 0.18], "by_temperature_w_per_m_k": {"100 K": 0.145, "150 K": 0.151, "200 K": 0.154, "250 K": 0.155, "300 K": 0.156, "400 K": 0.157, "500 K": 0.157, "600 K": 0.157}}, "run_times": ["r²SCAN+rVV10 relaxation, perturbation theory and Allen–Feldman sums in our DFT code (100 atoms): 949 s on 16 vCPUs (AMD EPYC)."]}